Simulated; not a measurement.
{"material": "amorphous Al₀.₇Y₀.₃O₁.₅ on 3C-SiC", "family": "amorphous insulators on silicon, germanium and other cubic channels", "design": {"channel": "3C-SiC", "host": "Al", "guest": "Y", "share": 0.3, "nitrogen": 0}, "what": "one periodic stack of amorphous Al₀.₇Y₀.₃O₁.₅ and 3C-SiC(001), with two interfaces", "formula": "Al25Y11C60O74Si70", "method": "A stack is periodic, with two abrupt interfaces on 3C-SiC(001), and has no native oxide, interlayer, hydrogen or fixed charge. Both of the channel's faces end in Si. The insulator has just enough extra anions to take the electrons of the faces' cut bonds. The insulator was melted and quenched between the faces by the learned potential PET-MAD, with every mass set to 25 u, under restraints that keep the channel whole, its back bonds free of anions, the anions apart and the film unpolarised. Then r²SCAN relaxed it for up to about eight steps at one k-point, with the channel's inner planes held, and lined up the two sides by the potentials at their atoms. The insulator's edges are medians over 6 cells of the glass alone, which PET-MAD quenched and r²SCAN relaxed. They are from PBE0 with 1/ε∞ of exact exchange, in one snapshot of PET-MAD's zero-point and 300 K vibrations. The channel's edges are HSE06's at r²SCAN's lattice, with the valence edge raised as spin–orbit coupling raises r²SCAN's. The code is our DFT code, but for the channel's lattice and spin–orbit shift and the glass's ε∞, which are VASP's.", "check_against_measurements": {"summary": "This method failed its check, against internal photoemission from one group on 12 channels and photoemission from seven groups on silicon. Between channels, a change in the insulator's conduction edge over the channel's valence edge was 0.68 eV off (root mean square), where 0.5 was allowed and predicting no change gives 0.70. A change of insulator was 0.69 eV off for electrons, against 0.64, and 0.87 for holes, against 0.92. Without silica, both were about twice as far off as predicting no change. Against internal photoemission, the conduction edges of insulators other than silica lay 0.5 eV too low on silicon, on average, and 0.5 eV too high on germanium. Barriers for holes were 0.7 eV too high on average, and Al₂O₃'s and HfO₂'s on silicon 0.9 to 2.3 eV too high. Nine of the alloy channels weren't compared, SiGe among them. The channel's gap, which the barrier for electrons subtracts, is unchecked, as are the density, the permittivity and the bonds.", "properties": {}}, "caveats": ["The potential feels no long-range field, and it sets where the ions near the interface end up, and so the interface's dipole. Melting eight pairs again in r²SCAN moved their mean barriers by up to 0.7 eV, and the standard errors leave that out.", "A stack has a gap if r²SCAN gives it over 0.3 eV at its one k-point. The others are averaged in, and the mean is unsound if they are the majority.", "By our own rule, a cell is partly crystallised if its cations' strongest Bragg peak is over half a perfect crystal's. Glassy ones have 0.15 to 0.4 of it, and some lie between.", "The hybrid's gaps of these glasses can miss those of real films by about 2 eV either way. Silica's is 9.9 eV against a measured 8.9 (Afanas'ev and Stesmans, 2000)."], "this_stack": {"electron_barrier_ev": 3.24, "hole_barrier_ev": 1.118, "r2scan_gap_at_one_k_point_ev": 1.841}, "mean_of_all_stacks": {"electron_barrier_ev": 2.552, "hole_barrier_ev": 1.806, "percent_with_a_gap": 100.0}, "partly_crystallised": false, "strongest_bragg_peak_of_the_cations": 0.297, "mean_atom_of_the_channel_faces": {"bonds_to_insulator_anions": 2.0, "bonds_to_insulator_cations": 0.0, "bonds_along_the_face": 0.0, "share_with_under_four_bonds": 0.0}, "largest_force_left_ev_angstrom": 0.126, "quench_ps": 13.8, "structure_from_learned_potential": {"lattice_angstrom": [[8.708, 4.354, 0.0], [-4.354, 8.708, 0.0], [0.0, 0.0, 29.758]], "sites_fractional": [["Si", 0.982, 0.9816, 0.4474], ["Si", 0.3249, 0.1253, 0.4432], ["Si", 0.1934, 0.3987, 0.4347], ["Si", 0.4862, 0.4962, 0.4349], ["Si", 0.4141, 0.8073, 0.4355], ["Si", 0.6928, 0.8988, 0.4375], ["Si", 0.6156, 0.2058, 0.4366], ["Si", 0.9035, 0.3017, 0.4399], ["Si", 0.767, 0.5951, 0.4438], ["Si", 0.1258, 0.7017, 0.4421], ["C", 0.2536, 0.2519, 0.4014], ["C", 0.3505, 0.961, 0.4053], ["C", 0.4474, 0.6514, 0.4004], ["C", 0.5501, 0.3507, 0.4005], ["C", 0.6522, 0.0511, 0.4016], ["C", 0.7432, 0.7458, 0.4033], ["C", 0.8466, 0.4536, 0.4052], ["C", 0.9553, 0.1441, 0.4071], ["C", 0.0484, 0.8441, 0.407], ["C", 0.1501, 0.5538, 0.4027], ["Si", 0.1007, 0.1963, 0.3671], ["Si", 0.1984, 0.9032, 0.368], ["Si", 0.2986, 0.6012, 0.3644], ["Si", 0.4012, 0.2999, 0.3643], ["Si", 0.5007, 0.0034, 0.3657], ["Si", 0.5997, 0.699, 0.3646], ["Si", 0.7013, 0.4018, 0.3655], ["Si", 0.8044, 0.0989, 0.3665], ["Si", 0.8986, 0.7957, 0.3676], ["Si", 0.9959, 0.5029, 0.3668], ["C", 0.15, 0.05, 0.3292], ["C", 0.45, 0.15, 0.3292], ["C", 0.35, 0.45, 0.3292], ["C", 0.65, 0.55, 0.3292], ["C", 0.55, 0.85, 0.3292], ["C", 0.85, 0.95, 0.3292], ["C", 0.75, 0.25, 0.3292], ["C", 0.05, 0.35, 0.3292], ["C", 0.95, 0.65, 0.3292], ["C", 0.25, 0.75, 0.3292], ["Si", 0.0, 0.0, 0.2926], ["Si", 0.3, 0.1, 0.2926], ["Si", 0.2, 0.4, 0.2926], ["Si", 0.5, 0.5, 0.2926], ["Si", 0.4, 0.8, 0.2926], ["Si", 0.7, 0.9, 0.2926], ["Si", 0.6, 0.2, 0.2926], ["Si", 0.9, 0.3, 0.2926], ["Si", 0.8, 0.6, 0.2926], ["Si", 0.1, 0.7, 0.2926], ["C", 0.25, 0.25, 0.2561], ["C", 0.35, 0.95, 0.2561], ["C", 0.45, 0.65, 0.2561], ["C", 0.55, 0.35, 0.2561], ["C", 0.65, 0.05, 0.2561], ["C", 0.75, 0.75, 0.2561], ["C", 0.85, 0.45, 0.2561], ["C", 0.95, 0.15, 0.2561], ["C", 0.05, 0.85, 0.2561], ["C", 0.15, 0.55, 0.2561], ["Si", 0.1, 0.2, 0.2195], ["Si", 0.2, 0.9, 0.2195], ["Si", 0.3, 0.6, 0.2195], ["Si", 0.4, 0.3, 0.2195], ["Si", 0.5, 1.0, 0.2195], ["Si", 0.6, 0.7, 0.2195], ["Si", 0.7, 0.4, 0.2195], ["Si", 0.8, 0.1, 0.2195], ["Si", 0.9, 0.8, 0.2195], ["Si", 1.0, 0.5, 0.2195], ["C", 0.15, 0.05, 0.1829], ["C", 0.45, 0.15, 0.1829], ["C", 0.35, 0.45, 0.1829], ["C", 0.65, 0.55, 0.1829], ["C", 0.55, 0.85, 0.1829], ["C", 0.85, 0.95, 0.1829], ["C", 0.75, 0.25, 0.1829], ["C", 0.05, 0.35, 0.1829], ["C", 0.95, 0.65, 0.1829], ["C", 0.25, 0.75, 0.1829], ["Si", 0.0, 0.0, 0.1463], ["Si", 0.3, 0.1, 0.1463], ["Si", 0.2, 0.4, 0.1463], ["Si", 0.5, 0.5, 0.1463], ["Si", 0.4, 0.8, 0.1463], ["Si", 0.7, 0.9, 0.1463], ["Si", 0.6, 0.2, 0.1463], ["Si", 0.9, 0.3, 0.1463], ["Si", 0.8, 0.6, 0.1463], ["Si", 0.1, 0.7, 0.1463], ["C", 0.25, 0.25, 0.1097], ["C", 0.35, 0.95, 0.1097], ["C", 0.45, 0.65, 0.1097], ["C", 0.55, 0.35, 0.1097], ["C", 0.65, 0.05, 0.1097], ["C", 0.75, 0.75, 0.1097], ["C", 0.85, 0.45, 0.1097], ["C", 0.95, 0.15, 0.1097], ["C", 0.05, 0.85, 0.1097], ["C", 0.15, 0.55, 0.1097], ["Si", 0.1, 0.1985, 0.0743], ["Si", 0.1995, 0.9015, 0.0754], ["Si", 0.2995, 0.6018, 0.0748], ["Si", 0.4036, 0.3033, 0.0727], ["Si", 0.4986, 0.0067, 0.0747], ["Si", 0.5995, 0.7, 0.0739], ["Si", 0.7006, 0.3998, 0.0693], ["Si", 0.8, 0.1017, 0.0731], ["Si", 0.9008, 0.7958, 0.0751], ["Si", 0.9966, 0.4961, 0.0727], ["C", 0.1515, 0.0482, 0.0387], ["C", 0.4538, 0.1559, 0.0347], ["C", 0.3524, 0.4564, 0.0373], ["C", 0.6509, 0.5551, 0.0312], ["C", 0.5449, 0.8541, 0.0411], ["C", 0.8529, 0.9451, 0.0405], ["C", 0.751, 0.2485, 0.03], ["C", 0.0485, 0.3444, 0.0365], ["C", 0.9464, 0.647, 0.0358], ["C", 0.2475, 0.7531, 0.0395], ["Si", 0.0054, 0.9816, 0.0048], ["Si", 0.2973, 0.1065, 0.0028], ["Si", 0.2016, 0.3972, 0.0045], ["Si", 0.4868, 0.5327, 0.9987], ["Si", 0.3925, 0.821, 0.0059], ["Si", 0.6975, 0.9012, 0.009], ["Si", 0.6029, 0.1784, 0.9925], ["Si", 0.9174, 0.2673, 0.9957], ["Si", 0.798, 0.6298, 0.9946], ["Si", 0.1015, 0.6968, 0.0044], ["Y", 0.5414, 0.3013, 0.7289], ["Y", 0.4101, 0.6254, 0.8071], ["O", 0.7551, 0.2551, 0.4648], ["O", 0.8265, 0.9447, 0.4662], ["Y", 0.7468, 0.7436, 0.8758], ["O", 0.3271, 0.6059, 0.5495], ["O", 0.2197, 0.1849, 0.6537], ["O", 0.0879, 0.6611, 0.4942], ["Al", 0.0948, 0.2089, 0.6055], ["Al", 0.4468, 0.6511, 0.5904], ["Y", 0.5818, 0.4007, 0.8864], ["O", 0.1345, 0.3632, 0.7221], ["O", 0.1147, 0.4029, 0.5828], ["Al", 0.5663, 0.0844, 0.8937], ["Al", 0.9363, 0.9222, 0.6003], ["O", 0.3538, 0.1373, 0.7392], ["O", 0.5599, 0.6388, 0.8686], ["O", 0.551, 0.8503, 0.4651], ["Y", 0.8327, 0.3168, 0.8123], ["O", 0.9757, 0.7981, 0.7384], ["O", 0.2386, 0.1569, 0.4882], ["O", 0.4825, 0.4561, 0.9518], ["O", 0.9201, 0.3487, 0.9501], ["O", 0.3827, 0.4498, 0.8594], ["Al", 0.1994, 0.1961, 0.7121], ["O", 0.8782, 0.0924, 0.8128], ["O", 0.4111, 0.0103, 0.8831], ["O", 0.9785, 0.8744, 0.6574], ["O", 0.9248, 0.5126, 0.7697], ["O", 0.7476, 0.2941, 0.7481], ["O", 0.595, 0.5568, 0.6036], ["O", 0.9538, 0.2919, 0.6363], ["Al", 0.893, 0.3726, 0.5824], ["O", 0.0523, 0.3592, 0.464], ["O", 0.089, 0.5367, 0.8905], ["O", 0.2813, 0.7535, 0.4646], ["O", 0.6196, 0.0632, 0.5366], ["O", 0.248, 0.2536, 0.9773], ["O", 0.159, 0.0083, 0.8299], ["Al", 0.873, 0.7355, 0.6842], ["Y", 0.312, 0.5771, 0.9105], ["Al", 0.7166, 0.0233, 0.8236], ["Al", 0.683, 0.8827, 0.7471], ["O", 0.0531, 0.8391, 0.9773], ["O", 0.3574, 0.6515, 0.6422], ["O", 0.1599, 0.5503, 0.9781], ["Y", 0.5492, 0.6387, 0.6878], ["O", 0.3451, 0.9598, 0.9782], ["O", 0.072, 0.9631, 0.4921], ["O", 0.3161, 0.9092, 0.536], ["Y", 0.1389, 0.5908, 0.6242], ["O", 0.5276, 0.2103, 0.6609], ["O", 0.5225, 0.8737, 0.7149], ["Al", 0.7216, 0.6905, 0.5902], ["O", 0.7238, 0.7578, 0.6473], ["O", 0.3401, 0.4459, 0.4637], ["O", 0.8446, 0.8059, 0.5647], ["Al", 0.5895, 0.3759, 0.6225], ["O", 0.2505, 0.7482, 0.8663], ["Al", 0.7588, 0.1489, 0.5606], ["Al", 0.8787, 0.6991, 0.777], ["O", 0.2561, 0.1756, 0.571], ["O", 0.7404, 0.833, 0.8023], ["O", 0.5715, 0.2165, 0.9396], ["O", 0.4771, 0.167, 0.4643], ["O", 0.9588, 0.1134, 0.976], ["O", 0.731, 0.7753, 0.9765], ["Al", 0.4349, 0.9822, 0.7566], ["O", 0.0581, 0.2909, 0.8064], ["O", 0.4235, 0.3493, 0.5984], ["O", 0.1869, 0.5734, 0.7988], ["O", 0.7869, 0.9844, 0.7113], ["O", 0.7426, 0.7012, 0.7309], ["Al", 0.3776, 0.1789, 0.6203], ["O", 0.6403, 0.2016, 0.8514], ["O", 0.9637, 0.5874, 0.6702], ["O", 0.0694, 0.0853, 0.7366], ["Al", 0.493, 0.9508, 0.5553], ["O", 0.5987, 0.0363, 0.777], ["Y", 0.6324, 0.9958, 0.6518], ["O", 0.8406, 0.6439, 0.4878], ["Al", 0.9666, 0.9588, 0.7112], ["O", 0.7974, 0.0391, 0.6077], ["O", 0.5576, 0.7863, 0.5725], ["O", 0.693, 0.9596, 0.8805], ["Al", 0.0959, 0.4392, 0.7738], ["O", 0.655, 0.0256, 0.9776], ["Al", 0.9441, 0.6783, 0.5359], ["Y", 0.293, 0.3707, 0.5393], ["O", 0.6546, 0.4376, 0.6767], ["O", 0.9206, 0.2303, 0.5463], ["Al", 0.3017, 0.9227, 0.8472], ["O", 0.45, 0.0155, 0.6095], ["O", 0.6166, 0.5396, 0.4655], ["O", 0.3815, 0.86, 0.7962], ["O", 0.8684, 0.5544, 0.5754], ["Al", 0.1811, 0.0434, 0.5344], ["Al", 0.1051, 0.6543, 0.8445], ["Al", 0.9312, 0.4753, 0.9098], ["O", 0.9402, 0.7094, 0.8349], ["Al", 0.228, 0.7464, 0.5284], ["O", 0.0954, 0.7386, 0.5714], ["Al", 0.0536, 0.1079, 0.7994], ["Y", 0.88, 0.3947, 0.6965], ["O", 0.4325, 0.6858, 0.9759], ["O", 0.7156, 0.3083, 0.5884], ["O", 0.8462, 0.5967, 0.9439], ["O", 0.4777, 0.5168, 0.7477], ["O", 0.8004, 0.4581, 0.87], ["O", 0.068, 0.0311, 0.5836]]}, "structure_after_r2scan": {"lattice_angstrom": [[8.708, 4.354, 0.0], [-4.354, 8.708, 0.0], [0.0, 0.0, 29.758]], "sites_fractional": [["Si", 0.9835, 0.9799, 0.4468], ["Si", 0.3235, 0.1229, 0.4424], ["Si", 0.195, 0.3985, 0.4343], ["Si", 0.4882, 0.4962, 0.4342], ["Si", 0.4139, 0.8061, 0.4345], ["Si", 0.6934, 0.8983, 0.4368], ["Si", 0.6138, 0.2052, 0.435], ["Si", 0.9038, 0.2998, 0.4397], ["Si", 0.7704, 0.5948, 0.4428], ["Si", 0.1258, 0.6998, 0.4416], ["C", 0.2534, 0.2508, 0.401], ["C", 0.3503, 0.9599, 0.4045], ["C", 0.4481, 0.6508, 0.3997], ["C", 0.5499, 0.3509, 0.3996], ["C", 0.6518, 0.0501, 0.4008], ["C", 0.7443, 0.7456, 0.4026], ["C", 0.8479, 0.4527, 0.4046], ["C", 0.9556, 0.1427, 0.4066], ["C", 0.049, 0.8428, 0.4063], ["C", 0.151, 0.553, 0.402], ["Si", 0.1005, 0.1963, 0.3672], ["Si", 0.1983, 0.9022, 0.368], ["Si", 0.2988, 0.6011, 0.3644], ["Si", 0.4008, 0.2997, 0.3644], ["Si", 0.5004, 0.0032, 0.3656], ["Si", 0.6002, 0.6987, 0.3647], ["Si", 0.7019, 0.4019, 0.3656], ["Si", 0.8047, 0.0986, 0.3667], ["Si", 0.899, 0.7957, 0.3676], ["Si", 0.9968, 0.5025, 0.3669], ["C", 0.15, 0.05, 0.3292], ["C", 0.45, 0.15, 0.3292], ["C", 0.35, 0.45, 0.3292], ["C", 0.65, 0.55, 0.3292], ["C", 0.55, 0.85, 0.3292], ["C", 0.85, 0.95, 0.3292], ["C", 0.75, 0.25, 0.3292], ["C", 0.05, 0.35, 0.3292], ["C", 0.95, 0.65, 0.3292], ["C", 0.25, 0.75, 0.3292], ["Si", 0.0, 0.0, 0.2926], ["Si", 0.3, 0.1, 0.2926], ["Si", 0.2, 0.4, 0.2926], ["Si", 0.5, 0.5, 0.2926], ["Si", 0.4, 0.8, 0.2926], ["Si", 0.7, 0.9, 0.2926], ["Si", 0.6, 0.2, 0.2926], ["Si", 0.9, 0.3, 0.2926], ["Si", 0.8, 0.6, 0.2926], ["Si", 0.1, 0.7, 0.2926], ["C", 0.25, 0.25, 0.2561], ["C", 0.35, 0.95, 0.2561], ["C", 0.45, 0.65, 0.2561], ["C", 0.55, 0.35, 0.2561], ["C", 0.65, 0.05, 0.2561], ["C", 0.75, 0.75, 0.2561], ["C", 0.85, 0.45, 0.2561], ["C", 0.95, 0.15, 0.2561], ["C", 0.05, 0.85, 0.2561], ["C", 0.15, 0.55, 0.2561], ["Si", 0.1, 0.2, 0.2195], ["Si", 0.2, 0.9, 0.2195], ["Si", 0.3, 0.6, 0.2195], ["Si", 0.4, 0.3, 0.2195], ["Si", 0.5, 1.0, 0.2195], ["Si", 0.6, 0.7, 0.2195], ["Si", 0.7, 0.4, 0.2195], ["Si", 0.8, 0.1, 0.2195], ["Si", 0.9, 0.8, 0.2195], ["Si", 1.0, 0.5, 0.2195], ["C", 0.15, 0.05, 0.1829], ["C", 0.45, 0.15, 0.1829], ["C", 0.35, 0.45, 0.1829], ["C", 0.65, 0.55, 0.1829], ["C", 0.55, 0.85, 0.1829], ["C", 0.85, 0.95, 0.1829], ["C", 0.75, 0.25, 0.1829], ["C", 0.05, 0.35, 0.1829], ["C", 0.95, 0.65, 0.1829], ["C", 0.25, 0.75, 0.1829], ["Si", 0.0, 0.0, 0.1463], ["Si", 0.3, 0.1, 0.1463], ["Si", 0.2, 0.4, 0.1463], ["Si", 0.5, 0.5, 0.1463], ["Si", 0.4, 0.8, 0.1463], ["Si", 0.7, 0.9, 0.1463], ["Si", 0.6, 0.2, 0.1463], ["Si", 0.9, 0.3, 0.1463], ["Si", 0.8, 0.6, 0.1463], ["Si", 0.1, 0.7, 0.1463], ["C", 0.25, 0.25, 0.1097], ["C", 0.35, 0.95, 0.1097], ["C", 0.45, 0.65, 0.1097], ["C", 0.55, 0.35, 0.1097], ["C", 0.65, 0.05, 0.1097], ["C", 0.75, 0.75, 0.1097], ["C", 0.85, 0.45, 0.1097], ["C", 0.95, 0.15, 0.1097], ["C", 0.05, 0.85, 0.1097], ["C", 0.15, 0.55, 0.1097], ["Si", 0.1, 0.1981, 0.0738], ["Si", 0.1997, 0.9011, 0.0748], ["Si", 0.2997, 0.6016, 0.0742], ["Si", 0.4036, 0.3029, 0.0722], ["Si", 0.499, 0.0057, 0.0741], ["Si", 0.5997, 0.7, 0.0735], ["Si", 0.7008, 0.3993, 0.069], ["Si", 0.8002, 0.1007, 0.0726], ["Si", 0.9008, 0.7958, 0.0747], ["Si", 0.9968, 0.4958, 0.0723], ["C", 0.1514, 0.0477, 0.0381], ["C", 0.4538, 0.1549, 0.0342], ["C", 0.3525, 0.456, 0.0366], ["C", 0.6515, 0.5548, 0.0311], ["C", 0.5454, 0.8534, 0.0404], ["C", 0.8527, 0.9442, 0.0398], ["C", 0.7508, 0.2474, 0.0297], ["C", 0.048, 0.3439, 0.036], ["C", 0.9468, 0.6467, 0.0355], ["C", 0.2479, 0.7527, 0.0388], ["Si", 0.0052, 0.981, 0.0039], ["Si", 0.2975, 0.1056, 0.002], ["Si", 0.201, 0.3962, 0.004], ["Si", 0.4884, 0.5314, 0.9982], ["Si", 0.393, 0.82, 0.0048], ["Si", 0.6981, 0.8995, 0.0079], ["Si", 0.6032, 0.1768, 0.9919], ["Si", 0.9164, 0.266, 0.995], ["Si", 0.7992, 0.6282, 0.9941], ["Si", 0.1014, 0.6967, 0.0037], ["Y", 0.549, 0.2916, 0.73], ["Y", 0.4177, 0.6175, 0.8072], ["O", 0.7525, 0.2551, 0.4621], ["O", 0.8273, 0.9444, 0.4648], ["Y", 0.7543, 0.7381, 0.8745], ["O", 0.3401, 0.5891, 0.5468], ["O", 0.2271, 0.1728, 0.6542], ["O", 0.0929, 0.6524, 0.4933], ["Al", 0.1081, 0.2004, 0.6065], ["Al", 0.4547, 0.6359, 0.5894], ["Y", 0.5886, 0.3967, 0.8862], ["O", 0.1431, 0.3554, 0.7204], ["O", 0.1255, 0.3822, 0.5801], ["Al", 0.5708, 0.0798, 0.8934], ["Al", 0.936, 0.9187, 0.6], ["O", 0.3604, 0.1275, 0.7391], ["O", 0.5709, 0.6305, 0.8654], ["O", 0.5511, 0.8491, 0.4632], ["Y", 0.8408, 0.3108, 0.8119], ["O", 0.9849, 0.7864, 0.7366], ["O", 0.2402, 0.1496, 0.4883], ["O", 0.4892, 0.4553, 0.951], ["O", 0.9165, 0.3453, 0.949], ["O", 0.3884, 0.4443, 0.8596], ["Al", 0.2062, 0.1864, 0.7127], ["O", 0.8839, 0.086, 0.8124], ["O", 0.4162, 0.0054, 0.8819], ["O", 0.9803, 0.87, 0.6564], ["O", 0.9332, 0.5031, 0.7678], ["O", 0.7566, 0.2855, 0.7476], ["O", 0.6027, 0.5437, 0.6031], ["O", 0.9594, 0.2814, 0.6336], ["Al", 0.8912, 0.3551, 0.5795], ["O", 0.0534, 0.3571, 0.4623], ["O", 0.0926, 0.5284, 0.8896], ["O", 0.2818, 0.7513, 0.4632], ["O", 0.6089, 0.056, 0.535], ["O", 0.2482, 0.253, 0.9766], ["O", 0.1632, 0.9985, 0.8295], ["Al", 0.879, 0.7265, 0.6833], ["Y", 0.3144, 0.5682, 0.9107], ["Al", 0.722, 0.0182, 0.8234], ["Al", 0.6894, 0.8732, 0.7475], ["O", 0.0533, 0.8386, 0.9764], ["O", 0.3639, 0.6356, 0.6408], ["O", 0.1586, 0.5489, 0.9774], ["Y", 0.5539, 0.6287, 0.6883], ["O", 0.3454, 0.9591, 0.9772], ["O", 0.0747, 0.9584, 0.4909], ["O", 0.3176, 0.8947, 0.5364], ["Y", 0.147, 0.5686, 0.6241], ["O", 0.5351, 0.198, 0.6616], ["O", 0.5285, 0.8625, 0.7155], ["Al", 0.728, 0.6782, 0.5899], ["O", 0.7284, 0.7471, 0.6467], ["O", 0.3425, 0.4443, 0.4624], ["O", 0.8546, 0.793, 0.5652], ["Al", 0.5936, 0.3645, 0.6238], ["O", 0.256, 0.7397, 0.866], ["Al", 0.7511, 0.1385, 0.5583], ["Al", 0.8871, 0.689, 0.7758], ["O", 0.2692, 0.1573, 0.5713], ["O", 0.7491, 0.8271, 0.802], ["O", 0.5721, 0.2139, 0.9388], ["O", 0.4755, 0.1676, 0.4623], ["O", 0.959, 0.1126, 0.9751], ["O", 0.7327, 0.7733, 0.9755], ["Al", 0.4413, 0.973, 0.7571], ["O", 0.0662, 0.2823, 0.8046], ["O", 0.4278, 0.3366, 0.6001], ["O", 0.1937, 0.5649, 0.7977], ["O", 0.7944, 0.9734, 0.7116], ["O", 0.7501, 0.6924, 0.7305], ["Al", 0.3864, 0.1639, 0.6217], ["O", 0.6458, 0.1967, 0.8506], ["O", 0.9668, 0.5771, 0.6678], ["O", 0.0752, 0.0765, 0.7364], ["Al", 0.4932, 0.937, 0.5567], ["O", 0.6049, 0.0287, 0.7765], ["Y", 0.6392, 0.9853, 0.6534], ["O", 0.8484, 0.6425, 0.486], ["Al", 0.9741, 0.9488, 0.7112], ["O", 0.7929, 0.0287, 0.605], ["O", 0.5634, 0.7719, 0.5704], ["O", 0.6969, 0.9541, 0.8798], ["Al", 0.1038, 0.4308, 0.7724], ["O", 0.6558, 0.0241, 0.9765], ["Al", 0.9511, 0.6643, 0.5358], ["Y", 0.3079, 0.3522, 0.5387], ["O", 0.6589, 0.4271, 0.6771], ["O", 0.905, 0.2221, 0.5394], ["Al", 0.3064, 0.9146, 0.8472], ["O", 0.4556, 0.998, 0.6114], ["O", 0.6199, 0.5398, 0.4639], ["O", 0.3869, 0.8514, 0.7964], ["O", 0.871, 0.5374, 0.5723], ["Al", 0.1852, 0.0318, 0.5342], ["Al", 0.1118, 0.645, 0.8436], ["Al", 0.9334, 0.4722, 0.9094], ["O", 0.9483, 0.701, 0.8331], ["Al", 0.2354, 0.7288, 0.5285], ["O", 0.1055, 0.7148, 0.5713], ["Al", 0.059, 0.0996, 0.7994], ["Y", 0.8855, 0.3851, 0.6955], ["O", 0.4327, 0.6842, 0.9749], ["O", 0.7148, 0.2949, 0.5885], ["O", 0.849, 0.5939, 0.9434], ["O", 0.486, 0.5073, 0.7481], ["O", 0.8063, 0.4545, 0.8685], ["O", 0.0662, 0.0288, 0.5819]]}, "definitions": "The barrier for holes is the channel's valence edge less the insulator's, and that for electrons is the insulator's conduction edge less the channel's. By our own rule, the glass's valence edge passes over one filled level for every 20 anions, which in oxides usually puts it 0.2 to 0.7 eV under the highest, and with nitrogen can put it further. Its conduction edge passes over up to as many empty levels that are spread over fewer than ten atoms.", "run_times": ["r²SCAN and HSE06 on the channel's crystal in our DFT code (8 atoms): 9 s on 16 vCPUs (AMD EPYC).", "melt, quench and vibrations of the glass with PET-MAD, 6 runs (115 atoms): 1,015 to 2,264 s each on 4 vCPUs (AMD EPYC, Intel Xeon).", "r²SCAN relaxation of the glass in our DFT code, 6 runs (115 atoms): 102 to 998 s each on 16 vCPUs (AMD EPYC, Intel Xeon).", "levels of the glass in our DFT code, once with HSE06 and twice with dielectric-dependent PBE0, 6 runs (115 atoms): 194 to 282 s each on 16 vCPUs (AMD EPYC, Intel Xeon).", "melt and quench of the insulator on the channel with PET-MAD, 10 runs (240 atoms): 453 to 1,575 s each on 16 vCPUs (AMD EPYC, Intel Xeon).", "r²SCAN relaxation of the stack in our DFT code, 10 runs (240 atoms): 89 to 199 s each on 16 vCPUs (Intel Xeon)."]}